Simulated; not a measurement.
{"formula": "Sc3Hf5N8", "space_group": "R-3m", "property": "Raman spectrum", "method": {"name": "harmonic modes at Γ, from force constants by perturbation theory in r²SCAN", "program": "The DFT code, with our own scripts for the modes and their symmetries", "known_error": "In our tests on 8 metals, half of 23 measured Raman lines were met within 2.1%, but three were 13 to 15% off."}, "notes": ["Only a few kinds of bond are examined in naming a mode's motion, so it may also stretch others.", "The lines' areas aren't calculated.", "The k-points can move a metal's low modes far: in our tests a denser mesh raised one by half in one metal, and made a large imaginary one real in another.", "The values leave out spin–orbit coupling."], "caution": "Some of these results are doubtful; see the notes after them.", "values": {"lines_allowed_by_symmetry": 7, "strongest_line_cm-1": null, "strongest_line_percent_of_area": null, "strongest_line_efficiency_1e-9_per_cm_per_sr": null, "total_efficiency_1e-9_per_cm_per_sr": null, "lines": [{"frequency_cm-1": 499, "symmetry": "Eg", "kinetic_energy_and_motion": "N 100%; stretches Hf–N and Sc–N"}, {"frequency_cm-1": 501, "symmetry": "A1g", "kinetic_energy_and_motion": "N 100%; stretches Hf–N and Sc–N"}, {"frequency_cm-1": 513, "symmetry": "Eg", "kinetic_energy_and_motion": "N 100%; stretches Hf–N and Sc–N"}, {"frequency_cm-1": 525, "symmetry": "Eg", "kinetic_energy_and_motion": "N 100%; stretches Hf–N"}, {"frequency_cm-1": 557, "symmetry": "A1g", "kinetic_energy_and_motion": "N 100%; stretches Hf–N"}, {"frequency_cm-1": 561, "symmetry": "Eg", "kinetic_energy_and_motion": "N 100%; stretches Hf–N and Sc–N"}, {"frequency_cm-1": 565, "symmetry": "A1g", "kinetic_energy_and_motion": "N 100%; stretches Hf–N and Sc–N"}], "optical_modes_by_where_symmetry_allows_them": {"Raman": "3A1g + 4Eg", "infrared": "8A2u + 11Eu", "neither Raman nor infrared": "3A1u + A2g"}}, "structure": {"cell": {"a": 6.38, "c": 15.637}, "sites": [["Sc", "9d", 0.5, 0, 0.5], ["Hf", "3a", 0, 0, 0], ["Hf", "3b", 0, 0, 0.5], ["Hf", "9e", 0.5, 0, 0], ["N", "6c", 0, 0, 0.2516], ["N", "18h", 0.166, 0.834, 0.584]], "relaxed_in": "r²SCAN", "starting_structure": "a calculated one from the Alexandria database"}, "ground_state": {"method": "r²SCAN", "program": "dft", "energy_above_hull_meV_per_atom": 1, "magnetic_order": "none"}, "notes_on_the_results": {"notes": ["In r²SCAN the crystal has no gap, so any laser would be in resonance.", "A separate calculation of its harmonic spectrum, by frozen waves, found no imaginary mode at its own wavevectors."]}, "run_times": {"this_property": ["r²SCAN DFPT Γ-point phonons with their ground state (16 atoms, 8×8×8 k-mesh): 82 min on 16 vCPUs (Intel Xeon)."]}}